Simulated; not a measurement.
{"formula": "CrSiTe3", "space_group": "R-3", "property": "lattice thermal conductivity", "of": {"temperature_K": 300}, "method": {"name": "the phonons' Boltzmann equation with three-phonon, four-phonon and isotope scattering but none by spins, and wave-like tunnelling between branches, on forces from r²SCAN+rVV10", "program": "The DFT code, phono3py 4.13 and FourPhonon 1.3, with our own scripts for the force constants", "known_error": "In our test of r²SCAN+rVV10 near 300 K on 14 crystals of layers or chains, and none of molecules, it was typically a factor of 1.4 from the measured value, and mostly too high. None of those was a metal or a magnet, or held hydrogen."}, "notes": ["The crystal is taken as perfectly ordered, and any mixing of its elements on one kind of site, as in a solid solution, would usually lower the conductivity, and greatly if their masses differ widely.", "The conductivity is a mean over directions, for the perfect lattice as it is at 0 K, whether or not that survives to this temperature.", "The force constants were fitted to the forces in 142 randomly displaced supercells, with Born charges found by perturbation theory with PBEsol+U, on the crystal as relaxed in that, with a U of 2.8 eV on Cr.", "Across weak bonds the value is the least sure: in three layered crystals, other random supercells moved it by 11 to 24%, and the ratio of the best direction to the worst by up to 37%.", "The forces are those of the ferromagnetic state that was calculated, at 0 K. Heat that the spins carry is left out, and so is their scattering of phonons. That scattering would lower the lattice's part, above all where the spins are disordered. In our test at 300 K, MnF₂, MnO and MnTe, and NiO and Fe₂O₃ with a U, came out at 0.7 to 1.4 times their measured conductivities, but Cr₂O₃ at 3.4 times.", "The strongest bonds set the cubic forces' share, which says little of a loosely held atom.", "The carriers' medians are weighted by the heat that each mode carries, and that of the free path needn't be the product of the other two. These medians follow whichever modes still carry the heat, so more scattering can raise them.", "The carriers' speed along a direction is only its part that way, and the figures that name no direction are of the mean.", "Branches are counted from the lowest at each wavevector.", "The phonons' mesh has 1,089 wavevectors, and a listed mode's share of the heat is that of all its equivalent wavevectors together. The modes nearest Γ also stand for the longer waves that the mesh misses, so their shares, and those of the lowest frequencies, depend on the mesh.", "Tunnelling between branches is in the conductivity, and is left out of the shares of the heat and of the medians.", "The grains' walls are taken to scatter every phonon. The values by axis within one grain have the bulk crystal's tunnelling.", "The heat capacity and the diffusivity too are the vibrations' alone.", "Wavevectors q are in the reciprocal axes of the conventional cell.", "The values leave out spin–orbit coupling.", "The remaining notes are on the crystal's structure and ground state.", "Without a U, the gap in r²SCAN+rVV10 of a compound with moments on an open d shell can be several times too narrow.", "With spin–orbit coupling a gap in r²SCAN+rVV10 is usually too narrow, so it needn't be nearer the real one than the gap without.", "r²SCAN+rVV10 can choose the wrong magnetic order, or give one to a crystal that really has none."], "caution": "Some of these results are doubtful; see the notes after them.", "values": {"conductivity_W_per_m_K": 11, "conductivity_by_axis_W_per_m_K": {"a": 16, "b": 16, "c": 1.5}, "isotopically_pure_conductivity_W_per_m_K": 11, "conductivity_in_100_nm_grains_W_per_m_K": 5.3, "conductivity_by_axis_within_one_100_nm_grain_W_per_m_K": {"a": 7.7, "b": 7.7, "c": 0.72}, "frequency_below_which_heat_is_carried_in_100_nm_grains_cm-1": {"50%": 54, "90%": 85}, "percent_of_heat_by_the_lowest_three_branches_in_100_nm_grains": 69, "lattice_thermal_diffusivity_mm2_per_s": 7.8, "isochoric_heat_capacity_MJ_per_m3_K": 1.38, "heat_carriers": {"median_free_path_nm": 100, "median_speed_km_per_s": 2.0, "median_lifetime_ps": 43, "percent_of_heat_capacity_that_carries_half_the_heat": 2.5}, "heat_carriers_along_the_best_direction": {"median_speed_km_per_s": 1.8, "median_lifetime_ps": 43, "percent_of_heat_capacity_that_carries_half_the_heat": 1.6}, "heat_carriers_along_the_worst_direction": {"median_speed_km_per_s": 0.99, "median_lifetime_ps": 62, "percent_of_heat_capacity_that_carries_half_the_heat": 0.24}, "frequency_below_which_heat_is_carried_cm-1": {"50%": 44, "90%": 78}, "percent_of_heat_by_frequency_cm-1": {"0 to 20": 8, "20 to 30": 18, "30 to 40": 14, "40 to 50": 19, "50 to 60": 15, "60 to 70": 11, "70 to 80": 6, "80 to 90": 5, "over 90": 4}, "percent_of_heat_by_branch": {"1": 19, "2": 28, "3": 32, "4": 7, "5": 3, "6": 4, "7 to 30": 7}, "modes_that_carry_the_most_heat": [{"branch": 3, "at": "q = (1/11, 0, 0)", "equivalent_wavevectors": 6, "frequency_cm-1": 22, "speed_km_per_s": 4.2, "lifetime_ps": 150, "percent_of_heat": 3.6}, {"branch": 3, "at": "q = (1/11, 0, 1/3)", "equivalent_wavevectors": 6, "frequency_cm-1": 24, "speed_km_per_s": 3.9, "lifetime_ps": 100, "percent_of_heat": 2.0}, {"branch": 3, "at": "q = (0, 1/11, 1/3)", "equivalent_wavevectors": 6, "frequency_cm-1": 24, "speed_km_per_s": 3.9, "lifetime_ps": 98, "percent_of_heat": 1.9}, {"branch": 2, "at": "q = (1/11, 0, 0)", "equivalent_wavevectors": 6, "frequency_cm-1": 14, "speed_km_per_s": 2.7, "lifetime_ps": 120, "percent_of_heat": 1.2}, {"branch": 3, "at": "q = (1/11, 1/11, 0)", "equivalent_wavevectors": 6, "frequency_cm-1": 37, "speed_km_per_s": 4.0, "lifetime_ps": 67, "percent_of_heat": 1.2}, {"branch": 3, "at": "q = (2/11, −1/11, 1/3)", "equivalent_wavevectors": 6, "frequency_cm-1": 37, "speed_km_per_s": 3.9, "lifetime_ps": 68, "percent_of_heat": 1.1}, {"branch": 2, "at": "q = (0, 1/11, 1/3)", "equivalent_wavevectors": 6, "frequency_cm-1": 15, "speed_km_per_s": 2.6, "lifetime_ps": 110, "percent_of_heat": 1.0}, {"branch": 2, "at": "q = (1/11, 0, 1/3)", "equivalent_wavevectors": 6, "frequency_cm-1": 15, "speed_km_per_s": 2.6, "lifetime_ps": 110, "percent_of_heat": 1.0}], "heat_capacity_weighted_anharmonic_linewidth_percent_of_frequency": 0.72, "cubic_forces_at_classical_thermal_displacements_percent_of_harmonic": 17, "four_phonon_percent_of_heat_carrying_phonons_scattering": 5, "tunnelling_percent_of_conductivity": 1}, "measured": ["Measured: thermal conductivity 1.15 W/(m K) (polycrystal, 95% dense, 295 K, laser flash).", "Measured: thermal conductivity 3 W/(m K) (in the basal plane, 300 K)."], "structure": {"cell": {"a": 6.81, "c": 20.846}, "sites": [["Cr", "6c", 0, 0, 0.166], ["Si", "6c", 0, 0, 0.4455], ["Te", "18f", 0.0023, 0.3612, 0.4174]], "relaxed_in": "r²SCAN+rVV10", "starting_structure": "a calculated one from the Materials Project"}, "ground_state": {"method": "r²SCAN+rVV10", "program": "dft", "energy_above_hull_meV_per_atom": 0, "magnetic_order": "ferromagnetic"}, "notes_on_the_results": {"notes": ["The conductivity would be 6% higher without four-phonon scattering, and 7% lower in the relaxation-time approximation.", "Our own correction for the longest sound waves, which phono3py's mesh samples poorly, gives 6% of the conductivity.", "By the fitted force constants, the lowest optical mode at Γ is 80 cm⁻¹, moving the atoms mostly perpendicular to c, with 87% of its kinetic energy on Te and 13% on Cr; and the lowest mode of the waves that double the cell, at q = (0, 0, 3/2), is 20 cm⁻¹, moving the atoms mostly perpendicular to c, with 82% of its kinetic energy on Te and 12% on Cr. Under 40 cm⁻¹ the fit can be off by tens of cm⁻¹, and can hide a weak instability.", "A separate calculation of its harmonic spectrum, by frozen waves, found no imaginary mode at its own wavevectors."]}, "run_times": {"this_property": ["Drawing of randomly displaced supercells: 1 s on 4 vCPUs (AMD EPYC).", "r²SCAN+rVV10 single point, 146 runs (spin-polarised): from 13 s (30 atoms, 2×2×2 k-mesh) to 79 s (50 atoms, 18 k-points) on 16 vCPUs (AMD EPYC), summing to 66 min.", "PBEsol+U single point, 13 runs (10 atoms, spin-polarised): from 6 s (25 k-points, light settings) to 29 s (50 k-points) on 4 vCPUs (AMD EPYC), summing to 3.4 min.", "PBEsol+U search for the lowest filling of the orbitals, 2 runs (10 atoms, 16 k-points, spin-polarised, light settings): 4 to 67 s each on 4 vCPUs (AMD EPYC).", "PBEsol+U relaxation, 2 runs (10 atoms, spin-polarised): 16 s (81 k-points, 7 steps) and 17 s (196 k-points, 5 steps) on 16 vCPUs (AMD EPYC).", "PBEsol+U single point with band energies, 2 runs (10 atoms, 196 k-points, spin-polarised): 11 s (bands at 32 k-points) and 14 s (bands at 92 k-points) on 16 vCPUs (AMD EPYC).", "PBEsol+U single point with band energies (10 atoms, 196 k-points, bands at 15 k-points, spin-polarised): 24 s on 4 vCPUs (AMD EPYC).", "PBEsol+U DFPT permittivity and Born charges with their ground state, 2 runs (10 atoms, spin-polarised): 9.0 min (196 k-points, 840-point k-mesh for the field's response in a reduced basis) and 2.3 h (648 k-points) on 32 vCPUs (Intel Xeon).", "phono3py and FourPhonon, phonon Boltzmann transport with three-phonon scattering and randomly sampled four-phonon processes, after a fit of force constants to given forces (10 atoms, 1,089 three-phonon q-points): 4.0 min on 16 vCPUs (AMD EPYC).", "Together these used 96 vCPU-hours."]}}